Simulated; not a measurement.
{"film": "amorphous In–Ga oxide (In:Ga = 1:1)", "defect": "one F in place of an O", "series": "F atoms in place of O in amorphous In–Ga oxide (In:Ga = 1:1), from site to site", "method": "Plane-wave PAW DFT in our DFT code, at the one k-point (¼, ¼, ¼) and at the film's own fixed lattice. r²SCAN found the structures, with the middle of a smooth cutoff at 330 eV in the searches and then at 540 eV. HSE06, DD-PBE0 and HISS are single points at those structures, at 510 eV. DD-PBE0 has 1/ε∞ = 0.275 of exact exchange, by the film's calculated ε∞, and HISS is a double range-separated hybrid. An even number of electrons was relaxed without spin, and then tested for a lower magnetic state in r²SCAN, but not in the hybrids. \"HSE06, relaxed\" is no single point, but has each structure converged again in HSE06. At each charge DFT relaxed starting structures about the site. Where a first round of those gave a form of the wanted sort, with an even number of electrons, a learned potential proposed more. The lowest form of that sort was taken, which needn't be the lowest in the cell. Where hops were searched, it then settled, step by step, into any lower minimum that it reaches with its charge kept, either over less than 0.2 eV or, if that minimum is no hop away, by a way no higher than its lowest hop. The film wasn't annealed about it. At +1 it's the ion F⁻ at the chosen O's site, or within 2.5 Å of it. At −1, r²SCAN searched for a form that traps two further electrons on metals, of which one lies within 4.2 Å of that site or of the ion. Where there is none, or the level (+1/−1) lies over the conduction edge, it's a shallow donor as far as this search shows, and any such trap is at most metastable. Its starts had the ion at or beside its site, so that form and level are for an ion that has had no time to diffuse away. Parting into a neutral vacancy and a distant ion is often lower, and is estimated apart, where both were calculated. That adds the vacancy's formation energy to that of the added ion that is its cell's lowest in r²SCAN, with no interaction or barrier. Charge 0 wasn't searched, since all three traps of one electron that we tested gave it to the band in a larger cell. A formation energy has the Fermi level at the same method's conduction edge, counts F from ½F₂ and O from ½O₂ at rest, and has Kumagai and Oba's correction for a charge's images. A level (q/q′) is the Fermi level at which those charges' lowest forms tie. Unless they say otherwise, levels are counted from the same method's conduction edge in the perfect cell, with its atoms at rest, so a positive one is in the band. The valence edge is that cell's highest filled level, and a level under it means that the holes would rather be in the band. Two charges' forms may lie at different places, and what is calculated from both then includes the energy of that move. The edges are from a 2×2×2 mesh through Γ. Electrons that spread over more than a quarter of the atoms are the band's, and give no value. Atoms' charges and spins, lengths and harmonic wavenumbers are r²SCAN's, the last with all but the defect's own atoms held. A free energy adds the ideal gases, those atoms' modes and an O₂'s spin states, less the chosen O's three modes for each O of the film that those atoms include or replace, and no other change in the film's vibrations or edges. To see whether the glass itself had relaxed, each of r²SCAN's forms was undone and relaxed, which can miss a gain. A form one hop away wasn't, and may include one. It's the end of a hop that was recorded, and others may end lower. In, Ga and Zn count as bonded to O, F or N within 2.65, 2.35 and 2.5 Å, and to Cl within 0.35 more. Two anions are bonded within 2.1 Å, or 2.3 with Cl. A metal's count of O leaves out an added O₂. Its bond to O is broken or made if it passes that length by 0.15 Å on both sides. Coordinates are in Å from the middle of the defect's anions, or from the O that has most of a lone hole, as are a form's distances to the chosen site and to other forms. The film's change leaves out any atom that is added or taken out, with its bonds.", "film's_making": "The film is modelled by 8 cubic, periodic and stoichiometric cells of 180 atoms, with no surface and no hydrogen of their own. A learned potential cooled each from a melt, at 10 K/ps from 1,900 to 700 K, at no pressure. r²SCAN relaxed the cells to zero pressure, though a cube keeps a shear stress of about 1 GPa, and aged them: it put a vacancy (neutral, and +2) or a proton at each O, or a hydride beside each metal atom, relaxed, undid that and relaxed again, and kept any form that was over 0.04 eV lower with no O–O or metal–metal bond. A wider search can still find lower ones. A sputtered or ALD film isn't made so, and its structure may differ.", "known_errors": "At 30 sites of ten such defects in three compositions, r²SCAN's search was repeated with up to twice the starts and other random shakes. Of their 55 forms, 51 kept their energy within 0.05 eV. The other four differed by 0.3 to 0.5 eV (20 to 35% of r²SCAN's mean gap), two each way, so a search can miss a lower form. The two that fell were among the five traps beside F or Cl, so the level (+1/−1) may well be too high, there by 0.15 eV. In cells four times as large, relaxed again in r²SCAN at the lower cutoff and with no new search, 55 formation energies moved by 0.13 eV, and 39 levels by 0.12 (root mean squares; both about 9% of that gap). Those of charged added O, of two holes and of two trapped electrons moved by up to 0.5. At the same structures, 16 r²SCAN levels differed in VASP by 0.04 eV, and 47 formation energies by 0.08 (root mean squares; 3 and 6% of that gap). From each method's conduction edge, 27 two-electron levels of added O, and of N, F or Cl in an O's place, lay on average 0.60 eV higher in r²SCAN than in the RPA with G₀W₀'s edge, and 0.42 higher in HSE06 (20 and 14% of G₀W₀'s gap). DD-PBE0's and HISS's differed from the RPA's by 2 and 4% of it (root mean squares).", "lab_check": "No energy or level of this defect in an amorphous film was compared with a measurement, so those and their trends with composition are unchecked. In crystals, the enthalpies of making ZnF₂ and GaF₃ from their metals' oxides and F₂, with O₂ given off, were compared with measured ones, at 298 K and with r²SCAN's harmonic modes. HSE06's were 2.5% off (0.05 eV for each F; a root mean square), within our bar of 0.2 eV, r²SCAN's and DD-PBE0's 3%, and HISS's 6%. In crystalline In₂O₃ and ZnO, r²SCAN's search found no form that traps further electrons. That agrees with measured films of In₂O₃ and (Mg,Zn)O, in which F is a shallow donor, though most of their F gives no carrier. HSE06's gap of amorphous InGaZnO₄ is 21% under measured ones, and DD-PBE0's and HISS's are 8 to 9% over.", "cell": {"atoms": "In36 Ga36 O108", "side_Å": 13.21, "film's_density_g/cm³": 6.02}, "site": "cell 5, site 125 (InGa2), an O that was chosen at random, apart from its cell's others", "that_O_in_the_perfect_film": {"its_metals_(and_how_many_O_each_has)": "Ga at 1.84 Å (4 O), Ga at 1.85 Å (4 O), In at 2.18 Å (5 O)", "Bader_charge_e": -1.33, "electron's_potential_energy_over_the_mean_at_O_eV": -0.23, "atoms_within_3.5_Å_of_it_xyz": "O 0.00 0.00 0.00; Ga 0.04 -0.74 1.69; Ga -0.76 1.67 0.23; In 0.60 -0.77 -1.95; O -2.42 1.32 -0.58; O -0.69 1.82 2.08; O 2.06 -1.85 -0.95; O -1.70 -0.66 2.36; O 1.41 1.09 -2.42; O 0.14 3.01 -0.55; O 0.56 -2.50 1.68; O 1.41 -0.17 2.76; O -1.25 -0.54 -2.89; In 2.15 2.45 -1.02; O -2.12 -2.70 0.37; Ga -2.32 0.87 -2.44; O 3.23 1.26 0.29"}, "cell's_gap_eV": {"r²SCAN": 1.53, "HSE06": 2.55, "DD-PBE0": 3.49, "HISS": 3.51, "HSE06, relaxed": 2.64}, "calculated_static_permittivity_in_the_correction": 12.9, "charges": [{"charge": "+1", "starting_structures": "22", "it_is": "a fluoride ion", "its_anions": [{"atom": "F", "its_metals_(and_how_many_O_each_has)": "Ga at 1.97 Å (3 O), Ga at 1.97 Å (3 O), In at 2.47 Å (4 O)", "Bader_charge_e": -0.8}], "from_the_chosen_site_Å": 0.11, "film's_change": {"furthest_move": "Ga by 0.22 Å"}, "atoms_within_3.5_Å_xyz": "F 0.00 0.00 0.00; Ga 0.01 -0.77 1.81; Ga -0.84 1.77 0.19; In 0.67 -0.88 -2.21; O -0.68 1.69 2.00; O -2.39 1.20 -0.65; O 1.99 -1.86 -1.01; O -1.73 -0.72 2.29; O 0.57 -2.48 1.53; O 1.32 1.06 -2.46; O 0.14 2.99 -0.63; O 1.46 -0.17 2.68; O -1.22 -0.64 -2.99; O -2.12 -2.69 0.27; O 3.21 1.22 0.19; In 2.16 2.42 -1.14", "its_own_atoms'_wavenumbers_cm⁻¹": [379, 355, 180], "formation_energy_eV": {"r²SCAN": -0.48, "HSE06": -0.27, "DD-PBE0": 0.12, "HISS": 0.14, "HSE06, relaxed": -0.22}, "of_which_the_images'_correction_in_r²SCAN_eV": 0.11, "to_add_for_a_free_energy_eV": {"against": "1 bar of F₂ and 0.2 bar of O₂", "100 °C": -0.06, "250 °C": -0.09, "400 °C": -0.12}}, {"charge": "−1", "starting_structures": "41, of which 28 shared their charge with a band, or had no bond to hold it", "it_is": "a fluoride ion, with two electrons trapped near it", "its_anions": [{"atom": "F", "its_metals_(and_how_many_O_each_has)": "Ga at 1.85 Å (3 O), In at 2.26 Å (4 O)", "Bader_charge_e": -0.8}], "trapped_electrons": {"of_the_highest_filled_level": "Ga with 3 O has 21% (and gains 0.65 e), In with 4 O has 15% (and gains 0.49 e)", "closest_of_those_metals": "Ga–In at 2.68 Å, against 3.26 in the perfect film"}, "from_the_chosen_site_Å": 0.39, "film's_change": {"furthest_move": "O by 1.88 Å", "move_over_0.5_Å": "3 O, 1 Ga and 3 In", "bonds_broken": "4 In–O and 1 Ga–O", "bonds_made": "4 In–O and 1 Ga–O"}, "atoms_within_3.5_Å_xyz": "F 0.00 0.00 0.00; Ga 0.12 -0.31 1.82; In 0.76 -0.58 -2.04; O -2.13 1.68 -0.56; Ga -0.55 2.70 0.26; O 2.25 -1.43 -0.89; O 0.61 -2.11 1.84; O -0.47 2.03 2.04; O -1.60 -0.30 2.42; O 1.39 1.36 -2.34; O -1.14 -0.40 -2.84; O -2.00 -2.32 0.41; O 1.57 0.21 2.78; In 1.94 2.59 -0.71; Ga -2.98 -0.90 1.32; Ga -2.13 1.12 -2.39; Ga -0.45 -3.26 0.84", "its_own_atoms'_wavenumbers_cm⁻¹": [478, 248, 148], "trapped_electrons'_Kohn–Sham_level_from_the_conduction_edge_eV": {"r²SCAN": -0.47, "HSE06": -1.07, "DD-PBE0": -1.92, "HISS": -1.64, "HSE06, relaxed": -1.15}, "formation_energy_eV": {"r²SCAN": 1.58, "HSE06": 1.55, "DD-PBE0": 1.21, "HISS": 1.59, "HSE06, relaxed": 1.51}, "of_which_the_images'_correction_in_r²SCAN_eV": 0.08, "to_add_for_a_free_energy_eV": {"against": "1 bar of F₂ and 0.2 bar of O₂"}}], "between_the_charges'_forms_in_r²SCAN_Å": {"+1 and −1": 0.4}, "levels_from_the_conduction_edge_eV": {"(+1/−1)": {"r²SCAN": 1.03, "HSE06": 0.91, "DD-PBE0": 0.54, "HISS": 0.72, "HSE06, relaxed": 0.87}}, "stablest_of_these_charges_at_the_conduction_edge,_before_any_hop": {"r²SCAN": "+1", "HSE06": "+1", "DD-PBE0": "+1", "HISS": "+1", "HSE06, relaxed": "+1"}, "those_methods_agree_on_it": true, "formation_energy_of_this_site's_bare_vacancy,_before_any_settling_elsewhere,_by_charge_eV": {"+2": {"r²SCAN": 4.1, "HSE06": 4.47, "DD-PBE0": 5.36, "HISS": 5.92, "HSE06, relaxed": 4.55}, "0": {"r²SCAN": 3.8, "HSE06": 3.75, "DD-PBE0": 3.85, "HISS": 4.45, "HSE06, relaxed": 3.75}}, "energy_of_filling_it_from_½F₂,_with_electrons_at_the_conduction_edge_eV": {"from charge 0 to +1": {"r²SCAN": -4.27, "HSE06": -4.02, "DD-PBE0": -3.72, "HISS": -4.31, "HSE06, relaxed": -3.97}, "from charge +2 to +1": {"r²SCAN": -4.58, "HSE06": -4.74, "DD-PBE0": -5.23, "HISS": -5.78, "HSE06, relaxed": -4.77}}, "if_it_parts_into_that_vacancy_and_a_distant_ion": {"added_ions_compared_in_this_cell": 2, "formation_energy_of_the_lowest_at_−1_eV": {"r²SCAN": -3.14, "HSE06": -3.13, "DD-PBE0": -3.58, "HISS": -3.83, "HSE06, relaxed": -3.16}, "its_sum_with_the_neutral_vacancy's_eV": {"r²SCAN": 0.66, "HSE06": 0.62, "DD-PBE0": 0.27, "HISS": 0.62, "HSE06, relaxed": 0.59}, "that_sum_over_the_searched_form_at_−1_eV": {"r²SCAN": -0.93, "HSE06": -0.93, "DD-PBE0": -0.94, "HISS": -0.97, "HSE06, relaxed": -0.92}, "level_(+1/−1)_with_that_sum,_from_the_conduction_edge_eV": {"r²SCAN": 0.57, "HSE06": 0.44, "DD-PBE0": 0.07, "HISS": 0.24, "HSE06, relaxed": 0.41}}, "notes": ["At charge −1, in r²SCAN, the highest filled level lies within 0.55 eV of the conduction edge, so in a larger cell the band may take its electrons.", "In r²SCAN, HSE06, DD-PBE0, HISS and relaxed HSE06 it's a shallow donor here, unless the ion can leave its site behind, and this form at −1 is at most metastable."], "note_on_the_runs": "A run of rough relaxations has up to four, with the time of all and the steps of the longest.", "run_times": ["rough r²SCAN relaxations of a search, in our DFT code, 27 runs (180 atoms): 154 to 2,304 s each on 4 vCPUs (AMD EPYC, Intel Xeon).", "relaxations with a learned potential, and not DFT (180 atoms): 7 s on one shared H100.", "r²SCAN relaxation and single point, in our DFT code, 3 runs (180 atoms): 250 to 322 s each on 8 vCPUs (AMD EPYC).", "single points in HSE06, DD-PBE0, HISS, with the search for lower states, in our DFT code, 2 runs (180 atoms): 50 to 65 s each on one H100.", "HSE06 relaxation and single point, in our DFT code, 2 runs (180 atoms): 27 to 38 s each on one H100.", "r²SCAN force constants by finite differences, in our DFT code, 3 runs (180 atoms): 233 to 640 s each on 8 vCPUs (AMD EPYC, Intel Xeon).", "the molecule F₂ in each method, with its modes, in our DFT code (2 atoms): 213 s on 8 vCPUs (Intel Xeon).", "the molecule O₂ in each method, in our DFT code (2 atoms): 256 s on 8 vCPUs (AMD EPYC).", "rough r²SCAN relaxations of a search, in our DFT code (180 atoms): 52 s on 8 vCPUs (AMD EPYC).", "single points in HSE06, DD-PBE0, HISS, with the search for lower states, in our DFT code (180 atoms): 41 s on one H200.", "HSE06 relaxation and single point, in our DFT code (180 atoms): 33 s on one H200.", "single points in r²SCAN, HSE06, DD-PBE0, HISS, with the search for lower states, in our DFT code (180 atoms): 144 s on one H200.", "single points in HSE06, with the search for lower states, in our DFT code (180 atoms): 40 s on one H200."]}